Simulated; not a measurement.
{"formula": "Hf3MnIr2", "space_group": "P4/mmm", "property": "plasma frequency and Fermi velocity", "method": {"name": "r²SCAN", "program": "The DFT code and BoltzTraP2 26.3.1", "known_error": "In our tests on 28 metals, its plasma frequencies missed the measured ones by 13% in the median and were mostly too high, most of all in the magnets Fe and FeSn, at 1.7 and 2.6 times the measured."}, "notes": ["BoltzTraP2 interpolated the bands from 480 irreducible k-points. The sums over the Fermi surface are at 300 K, without spin–orbit coupling. The plasma frequency is Drude's, unscreened. All electrons are taken to have one mean free path λ, which isn't calculated. Correlations that make electrons heavier are left out."], "structure": {"cell": {"a": 3.259, "c": 9.483}, "sites": [["Hf", "1a", 0, 0, 0], ["Hf", "2g", 0, 0, 0.3413], ["Mn", "1d", 0.5, 0.5, 0.5], ["Ir", "2h", 0.5, 0.5, 0.1659]], "relaxed_in": "r²SCAN", "starting_structure": "a calculated one from the Alexandria database"}, "values": {"plasma_frequency_eV": 5.09, "rms_fermi_velocity_1e5_m_per_s": 6.58, "resistivity_times_mean_free_path_1e-16_ohm_m2": 12.7, "lowest_plasma_frequency_eV": 3.27, "highest_plasma_frequency_eV": 5.79, "resistivity_times_mean_free_path_along_best_axis_1e-16_ohm_m2": 10.0, "resistivity_times_mean_free_path_along_worst_axis_1e-16_ohm_m2": 27.8}, "ground_state": {"method": "r²SCAN", "program": "dft", "energy_above_hull_meV_per_atom": 72, "magnetic_order": "none"}, "notes_on_the_results": {"notes": ["The plasma frequency is 5.79 eV in the ab plane and 3.27 along c, with a root mean square of 5.09. On their own k-mesh, these sums have 0.38 states per eV and atom at the Fermi level.", "The resistivity times λ is 10.0 × 10⁻¹⁶ Ω m² in the ab plane and 27.8 along c, with a harmonic mean of 12.7."]}, "run_times": {"this_property": ["r²SCAN single point with band energies, 4 runs (6 atoms, 432 k-points): from 13 s (bands at 84 k-points) to 26 s (bands at 320 k-points) on 4 vCPUs (AMD EPYC), summing to 79 s.", "r²SCAN single point with band energies (6 atoms, 432 k-points, bands at 480 k-points): 10 s on 16 vCPUs (AMD EPYC).", "BoltzTraP2, band interpolation and Boltzmann transport, 3 runs (6 atoms): from 8 s (5 bands, 192 irreducible k-points) to 12 s (6 bands, 84 irreducible k-points) on 4 vCPUs (Intel Xeon), summing to 30 s.", "Together these used 9.9 vCPU-minutes."]}}